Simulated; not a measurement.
{"formula": "LaMnCuC", "space_group": "P4/nmm", "property": "orbital make-up of the electronic states", "method": {"name": "r²SCAN, with Löwdin's projections of the states", "program": "our DFT code", "known_error": "In our tests on 61 crystals, our DFT code and VASP agreed within 0.05 eV on a centre and 1 point on a share nine times in ten, but another choice of orbitals often changes a share by 10 to 60% of itself, and typically moves a centre by 0.1 eV, or by 0.3 for an early metal's d and 0.7 for a metal's p."}, "notes": ["Our DFT code projects the states on free atoms' orbitals, made orthogonal by Löwdin's method, and our own script averages over energy, so counts and shares are approximate.", "A shell's centre is the mean energy of the middle 80% of its filled states, over all its element's atoms, and its marks are the means around their 10% and 90% points. Its count includes its share of the bonds, so a formally empty shell has one too.", "Energies are from the Fermi level, and states are counted down to −12 eV, or −17 for La 5d and C 2p. A shell may have gaps between its marks, so its centre is a mean and needn't be a level. Weight in a distant band can pull a mark far out, and the centre too.", "Densities of states are of both spins, and are converged to about 5%, except beside narrow peaks and in dips. Those at the Fermi level are averaged over about 0.1 eV, so beside a steep edge they take in its tail.", "The rest of the states lies in shells that aren't named, such as most elements' outer s, or in no orbital, as between the atoms. Most metals' empty p shells aren't projected on, so their neighbours' counts and shares take in part of that weight.", "The d shell of La is wide enough to take in part of the neighbours' states, so its weight in the filled states and at the Fermi level can be too high.", "The f shell of La is empty in the free atom, so its count is mixed in from other states, and its weight in the filled states and at the Fermi level depends much on the projection.", "The remaining notes are on the crystal's structure and ground state.", "r²SCAN can give a metal moments that are too large, or that the real one lacks, and can choose the wrong order."], "values": {"filled_shells": {"La 5d": {"electrons_per_atom": 2.2, "centre_eV": -2.8, "lower_mark_eV": null, "upper_mark_eV": -0.4}, "La 4f": {"electrons_per_atom": 0.2, "centre_eV": -1.97, "lower_mark_eV": -5.1, "upper_mark_eV": -0.3}, "Mn 3d": {"electrons_per_atom": 5.6, "centre_eV": -3.05, "lower_mark_eV": -5.4, "upper_mark_eV": -0.9}, "Cu 3d": {"electrons_per_atom": 9.7, "centre_eV": -3.11, "lower_mark_eV": -4.0, "upper_mark_eV": -2.2}, "C 2p": {"electrons_per_atom": 3.4, "centre_eV": -3.52, "lower_mark_eV": -5.3, "upper_mark_eV": -1.3}}, "states_at_the_fermi_level_per_eV_per_atom": 0.31, "mean_states_per_eV_per_atom_in_ranges_from_the_fermi_level": {"−1.5 to 0 eV": 0.48, "−0.3 to 0 eV": 0.39, "0 to 0.3 eV": 0.38, "0 to 1.5 eV": 0.7}, "shares_at_the_fermi_level_percent": {"La 5d": 41, "Mn 3d": 29, "C 2p": 8, "La 4f": 4, "Cu 3d": 2, "the rest": 16}, "states_at_the_fermi_level_per_eV_per_atom_of_its_element": {"La 5d": 0.51, "La 4f": 0.051, "Mn 3d": 0.36, "Cu 3d": 0.028, "C 2p": 0.098}}, "structure": {"origin_choice": 2, "cell": {"a": 3.45, "c": 10.577}, "sites": [["La", "2c", 0.25, 0.25, 0.2491], ["Mn", "2a", 0.75, 0.25, 0], ["Cu", "2b", 0.75, 0.25, 0.5], ["C", "2c", 0.25, 0.25, 0.8864]], "relaxed_in": "r²SCAN", "starting_structure": "a calculated one from the Alexandria database"}, "ground_state": {"method": "r²SCAN", "program": "our DFT code", "energy_above_hull_meV_per_atom": 148, "magnetic_order": "antiferromagnetic"}, "notes_on_the_results": {"notes": ["Part of La 5d lies far down, among the s bands, which pull its lower mark down to −7.5 eV, so that isn't given as a value.", "Within 1.5 eV of the Fermi level the density of states, per eV and atom and averaged over about 0.1 eV, is highest (1.01) at +0.95 eV. Within 1.5 eV of the Fermi level it is lowest (0.28) at −0.05 eV."]}, "run_times": {"this_property": ["Our DFT code, r²SCAN single point with density of states (8 atoms, 400 k-points, 2,527-point k-mesh for the density of states, spin-polarised): 34 s on 16 vCPUs (AMD EPYC)."]}}